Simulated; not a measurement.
{"formula": "K2NaVCl6", "space_group": "Fm-3m", "property": "a calculation that gave no result", "of": {"calculation": "magnetocrystalline anisotropy", "settings": {"functional": "r2SCAN", "self-consistent": false}}, "method": {"name": "magnetocrystalline anisotropy, for the crystal as relaxed in r²SCAN+U+rVV10 (U = 1 eV on V)", "program": "dft"}, "notes": ["The remaining notes are on the crystal's structure and ground state.", "In our tests on five chlorides and bromides, the gap in r²SCAN with a U was up to 1.5 eV too narrow.", "r²SCAN+U+rVV10 can choose the wrong magnetic order, or give one to a crystal that really has none."], "caution": "The crystal's structure or ground state is in some doubt; see the notes after the results.", "structure": {"cell": {"a": 10.033}, "sites": [["K", "8c", 0.25, 0.25, 0.25], ["Na", "4a", 0, 0, 0], ["V", "4b", 0.5, 0.5, 0.5], ["Cl", "24e", 0.2632, 0, 0]], "relaxed_in": "r²SCAN+U+rVV10 (U = 1 eV on V)", "starting_structure": "a calculated one from the Alexandria database"}, "ground_state": {"method": "r²SCAN+U+rVV10", "program": "dft", "energy_above_hull_meV_per_atom": 16, "magnetic_order": "antiferromagnetic", "kind_of_order_is_decided_in_this_method": false}, "notes_on_the_results": {"notes": ["The anisotropy is not settled, since r²SCAN loses the gap that the crystal has in its ground state; and since the spins' response to spin–orbit coupling comes out unstable in second variation. The finest k-mesh has 81 points, with a smearing of 0.1 eV. An unstable response may be the method's fault, or the calculated collinear order may be no minimum.", "The remaining notes are on the crystal's structure and ground state.", "The magnetic order is undecided, since the lowest states are too close to rank with confidence. The spins lie 7.1 Å or more apart and hardly couple, so they would be paramagnetic at all but the lowest temperatures.", "The gap depends on the order: in r²SCAN+U+rVV10 and on the same k-points, another state, with a net moment of 2.0 μB per formula unit, has a gap that is 0.16 eV narrower."]}, "run_times": {"this_calculation": ["r²SCAN single point with force-theorem magnetic anisotropy, stopped by an error, 3 runs (20 atoms, 24 k-points, spin-polarised): 79 s to 4.6 min each on 16 vCPUs (Intel Xeon), summing to 9.1 min.", "r²SCAN single point (20 atoms, 24 k-points, spin-polarised): 3.0 min on 4 vCPUs (Intel Xeon).", "r²SCAN single point (20 atoms, 81 k-points, spin-polarised): 2.7 min on 16 vCPUs (Intel Xeon).", "pymatgen, Ewald sums of magnetic dipoles: 2 s on 4 vCPUs (Intel Xeon).", "Together these used 3.4 vCPU-hours."]}}